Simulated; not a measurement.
{"formula": "KEuPd2F8", "space_group": "I422", "property": "band gap", "method": {"name": "HSE06, without phonons or spin–orbit coupling", "program": "dft", "known_error": "We have no test on trivalent europium, whose empty 4f level may set the gap, and in our tests on three chalcogenides of divalent europium, whose gaps start from 4f levels, HSE06 was 1 to 1.5 eV narrower than the measured gap."}, "notes": ["The least direct gap is taken within one spin.", "HSE06 with spin–orbit coupling isn't set up here for magnets.", "Spin–orbit coupling, which is left out, splits a partly filled f shell, and may change this gap markedly.", "Coordinates of k are in the reciprocal axes of the conventional cell.", "The remaining notes are on the crystal's structure and ground state.", "r²SCAN can make the volume of a compound of divalent Eu 5% too small. It also binds trivalent Eu too weakly, by about 0.6 eV for each Eu atom beyond its usual error, in our test against measurement.", "r²SCAN can choose the wrong magnetic order in a metal."], "caution": "The crystal's structure or ground state is in some doubt; see the notes after the results.", "structure": {"cell": {"a": 5.794, "c": 10.604}, "sites": [["K", "2a", 0, 0, 0], ["Eu", "2b", 0, 0, 0.5], ["Pd", "4d", 0, 0.5, 0.25], ["F", "16k", 0.1551, 0.3108, 0.6192]], "relaxed_in": "r²SCAN", "starting_structure": "a calculated one, made by putting other elements into a structure from the Materials Project or the Crystallography Open Database and relaxing it with the learned potential PET-OMat"}, "values": {"band_gap_eV": 1.82, "gap_type": "indirect, but nearly direct", "valence_top_at": "zone-boundary point k = (0, 0, 1)", "conduction_bottom_at": "zone-boundary point k = (0.5, 0.5, 0.5)", "least_direct_gap_eV": 1.85, "least_direct_gap_at": "zone-boundary point k = (0.5, 0.5, 0)", "band_gap_with_spin_orbit_eV": null}, "ground_state": {"method": "r²SCAN", "program": "dft", "energy_above_hull_meV_per_atom": 29, "band_gap_eV": 0.0, "magnetic_order": "ferromagnetic"}, "notes_on_the_results": {"notes": ["Both edges belong to the majority spin.", "The structure was relaxed as a metal's, since r²SCAN leaves it no gap.", "The remaining notes are on the crystal's structure and ground state.", "Its Eu has a moment of about 6 μB, which marks it as trivalent, or nearly so. The real trivalent ion has no moment in its ground state, since its orbital moment, which is left out here, cancels its spin. r²SCAN also puts its one empty majority-spin 4f level at or just above the Fermi level, which closes any real gap or makes it far too narrow.", "The ground state's Fermi level lies about 0.1 eV below a gap of about 1.4 eV, with 1 hole between them for every 12 atoms. r²SCAN puts europium's filled 4f states too high, which often closes a gap, and then makes its magnetic order unreliable. In that functional the crystal's electrons nearly fill whole bands, so the real one may well be a semiconductor."]}, "run_times": {"this_property": ["HSE06 single point with band energies (12 atoms, 5×5×5 k-mesh, bands at 4 k-points, spin-polarised): 37 s on 16 vCPUs (AMD EPYC)."]}}